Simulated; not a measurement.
{"formula": "ZrCo6Sn6", "space_group": "P6/mmm", "property": "Bader charges", "method": {"name": "r²SCAN, with Bader's analysis of the density", "program": "our DFT code", "known_error": "In our tests on over 100 crystals, our DFT code's and VASP's mean charges of an element differed by 0.01 e in the median, and by about 0.3 e at most, in perchlorates, where our DFT code's match a calculation with all the electrons."}, "notes": ["Sites are numbered by element in the order of the structure's list, and are given only where an element's atoms differ by 0.05 e or more.", "A Bader charge is not an oxidation state: in a salt it's usually smaller, and in an alloy it also counts how the atoms share the space.", "Our own script averages the atoms' charges, and gives any maximum of the density on a bond between two like atoms of a non-metal or metalloid to those atoms.", "Electrons between the atoms, as in an electride, count as an atom's unless the density has a maximum there.", "The values leave out spin–orbit coupling.", "The remaining notes are on the crystal's structure and ground state.", "r²SCAN puts the magnetic metals Cr, Fe and Co too low in energy beside many of their compounds, so one that has been made can seem unstable, most of all where that element is among its competing phases. r²SCAN puts grey tin, the reference for Sn, about 0.1 eV per atom too far below white tin, the metal (against the real difference in Mehl et al., arXiv:2010.07168). So a metal's formation energy can be about 0.1 eV too high for each Sn atom, as our fit to measured intermetallics also finds, with a wide scatter. That changes its energy above the hull only where elemental Sn is a competing phase.", "r²SCAN can give a metal moments that are too large, or that the real one lacks, and can choose the wrong order."], "structure": {"cell": {"a": 5.336, "c": 8.6}, "sites": [["Zr", "1a", 0, 0, 0], ["Co", "6i", 0.5, 0, 0.2482], ["Sn", "2c", "1/3", "2/3", 0], ["Sn", "2d", "1/3", "2/3", 0.5], ["Sn", "2e", 0, 0, 0.3326]], "relaxed_in": "r²SCAN", "starting_structure": "a guess, made by putting other elements into another crystal's structure, and relaxing or resizing it with learned potentials"}, "values": {"mean_charges_e": {"Zr": 1.34, "Co": -0.2, "Sn": -0.02}, "charges_of_unlike_sites_e": {"Sn1": -0.22, "Sn2": 0.24, "Sn3": -0.09}, "mean_basin_volumes_Å3": {"Zr": 15.6, "Co": 13.1, "Sn": 19.7}}, "ground_state": {"method": "r²SCAN", "program": "our DFT code", "energy_above_hull_meV_per_atom": 125, "magnetic_order": "antiferromagnetic"}, "run_times": {"this_property": ["Our DFT code, r²SCAN single point with Bader charges (26 atoms, 243 k-points, spin-polarised): 93 s on 16 vCPUs (Intel Xeon)."]}}